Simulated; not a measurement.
{"formula": "RuSbP", "space_group": "Pmn2_1", "property": "refractive index and optical absorption", "method": {"name": "r²SCAN by independent particles, moved to HSE06's gap, without excitons, local fields, phonons or spin–orbit coupling", "program": "dft", "known_error": "In our tests on 54 crystals with direct gaps over 1.2 eV, it missed the refractive index measured below the gap by 3% on average, while Abbe numbers were about a quarter too high, and absorption near the edge was often only half the measured."}, "notes": ["If p, d or f levels of Sb form a band edge, spin–orbit coupling mixes them, which can brighten a weak or forbidden transition, though not one that parity forbids, and can shrink the spread between polarisations.", "The onsets share the error of HSE06's gap. In our tests on 13 compounds of Ru, Rh or Os without moments, to which it gave under 2.3 eV, HSE06's gap was always wider than the measured one, by 0.35 eV on average.", "Coordinates of k are in the reciprocal axes of the conventional cell."], "caution": "Some of these results are doubtful; see the notes after them.", "structure": {"cell": {"a": 3.066, "b": 5.561, "c": 6.306}, "sites": [["Ru", "2a", 0, 0.2139, 0], ["Sb", "2a", 0, 0.413, 0.3786], ["P", "2a", 0, 0.063, 0.6466]], "relaxed_in": "r²SCAN", "starting_structure": "a calculated one from the Open Quantum Materials Database"}, "values": {"refractive_index_at_long_wavelengths": 4.33, "electronic_permittivity": 18.7, "refractive_index_at_589_nm": 4.68, "refractive_index_at_589_nm_by_polarisation": {"along a": 4.58, "along b": 4.91, "along c": 4.54}, "birefringence_at_long_wavelengths": 0.375, "birefringence_at_589_nm": 0.375, "abbe_number": null, "onset_of_direct_absorption_at_1_per_μm_eV": 1.31, "onset_above_band_gap_eV": 0.64, "onset_of_direct_absorption_at_10_per_μm_eV": 1.53, "direct_absorption_at_589_nm_per_μm": 21, "efficiency_of_an_ideal_solar_cell_0.5_μm_thick_by_direct_absorption_percent": 12.5}, "ground_state": {"method": "r²SCAN", "program": "dft", "energy_above_hull_meV_per_atom": 61, "magnetic_order": "none"}, "notes_on_the_results": {"notes": ["Every transition is moved up by 0.38 eV, which makes the least direct gap 1.31 eV, as in HSE06. The band gap in HSE06 is 0.67 eV, and without phonons nothing is absorbed between the two.", "The transition across r²SCAN's least direct gap, at a point near k = (0.28, 0.02, 0.31), is weak: its Kane energy 2|p|²/m is 0.38 eV, as a mean over polarisations (0.02 along a, 0.38 along b and 0.75 along c). That is summed over the 2 transitions within about 0.03 eV of the lowest. The first transition at that point whose mean Kane energy is 1 eV or more lies 2.23 eV higher.", "Some polarisation reaches 1 per μm at 1.31 eV, and at 1.40 eV all of them do, a spread of 0.09 eV. By axis, it is first reached at 1.40 eV along a, 1.34 eV along b and 1.31 eV along c.", "Up to 8 eV, the mean ε₂, smoothed by 0.1 eV, has peaks of 11 at 1.7 eV and 28 at 4.1 eV.", "Light of 589 nm lies above the direct gap, so the index there is the real part of a complex one, which we haven't tested and which can change fast with the wavelength. The mean index rises by 0.1492 from 656 to 486 nm, for an Abbe number of 24.7, which doesn't count, since the crystal absorbs at or near those wavelengths.", "Sunlight (AM1.5G) offers 61.1 mA/cm² above the band gap of 0.67 eV, of which a film 500 nm thick on a mirror, with no reflection at its front, absorbs 35.4 by direct transitions. With only the radiative loss of a perfect absorber with that gap, a film's efficiency would be 12.5%. With so indirect a gap a real film also absorbs with a phonon's help, as silicon does, and could be far more efficient.", "Spin–orbit coupling, which is left out, narrows the band gap by 0.06 eV, but hardly changes the least direct one.", "The remaining notes are on the crystal's structure and ground state.", "In r²SCAN, a gap as narrow as this crystal's is often half the real one, or less."]}, "run_times": {"this_property": ["HSE06 single point with band energies (6 atoms, 180 k-points, bands at 9 k-points): 25 s on 16 vCPUs (AMD EPYC).", "r²SCAN single point with independent-particle optics (6 atoms, 320 k-points, 160-point k-mesh for the optics, 69 bands, k·p interpolation between the k-points): 41 s on 4 vCPUs (AMD EPYC).", "r²SCAN single point with independent-particle optics (6 atoms, 320 k-points, 1 k-point for the optics, 19 empty bands): 23 s on 4 vCPUs (AMD EPYC).", "Together these used 11 vCPU-minutes."]}}